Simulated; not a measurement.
{"formula": "C17H16O2S", "space_group": "P-1", "property": "relaxed structure and formation energy", "method": {"name": "r²SCAN+rVV10", "program": "dft", "known_error": "On molecular and organic crystals with hydrogen in our tests, none with a Hubbard U, it put 14 formation energies 0.1 eV per atom below their measured enthalpies, and made volumes 5% too small, on average. Its competing phases and elements may have used any of our builds. Put on one zero, their energies agreed within 0.13 meV per atom in nine of ten, but about one magnetic run in fifty ended in another state."}, "notes": ["The hull is built from a list of measured and predicted phases of these elements, in the same method. Most of those were relaxed by a learned potential and then loosely by DFT, which in a few left the potential's cell as it was.", "The formation energy leaves out zero-point energy, which matters with so much hydrogen.", "The cohesive energy is relative to free atoms, and not to free molecules.", "An organic compound can lie far above the hull and still keep, since its bonds change only over high barriers.", "The groups are judged by their atoms' distances, and leave out bonds to metals.", "A label such as C1 counts that element's sites, in the structure's order.", "The formation energy is relative to graphite, H₂ molecules, O₂ molecules and orthorhombic S₈.", "Our list of phases has no other structure of this formula, so none was compared.", "In a crystal of molecules, the gap in r²SCAN+rVV10 was typically 35 to 45% narrower than by G₀W₀ in our tests."], "structure": {"cell": {"a": 7.583, "b": 8.841, "c": 10.833, "alpha": 107.89, "beta": 104.08, "gamma": 95.67}, "sites": [["C", "2i", 0.0189, 0.0307, 0.3544], ["C", "2i", 0.0051, 0.8232, 0.6644], ["C", "2i", 0.1259, 0.3972, 0.6897], ["C", "2i", 0.1454, 0.2963, 0.3596], ["C", "2i", 0.1975, 0.0048, 0.3996], ["C", "2i", 0.2126, 0.9323, 0.0246], ["C", "2i", 0.2079, 0.5402, 0.8141], ["C", "2i", 0.2385, 0.3882, 0.9844], ["C", "2i", 0.2522, 0.6995, 0.8307], ["C", "2i", 0.2543, 0.5259, 0.9481], ["C", "2i", 0.296, 0.4073, 0.121], ["C", "2i", 0.3228, 0.2681, 0.4025], ["C", "2i", 0.3269, 0.6799, 0.0463], ["C", "2i", 0.3279, 0.8047, 0.9784], ["C", "2i", 0.3489, 0.123, 0.4229], ["C", "2i", 0.3673, 0.5608, 0.219], ["C", "2i", 0.3841, 0.6987, 0.1826], ["H", "2i", 0.0876, 0.4281, 0.5986], ["H", "2i", 0.0704, 0.8739, 1.0062], ["H", "2i", 0.1012, 0.0594, 0.6646], ["H", "2i", 0.0032, 0.3315, 0.6998], ["H", "2i", 0.1249, 0.4101, 0.3458], ["H", "2i", 0.1844, 0.2689, 0.908], ["H", "2i", 0.2175, 0.8919, 0.416], ["H", "2i", 0.2246, 0.3151, 0.6783], ["H", "2i", 0.2106, 1.0166, 0.9689], ["H", "2i", 0.2716, 1.0005, 0.1325], ["H", "2i", 0.2871, 0.3021, 0.1521], ["H", "2i", 0.4129, 0.5731, 0.3253], ["H", "2i", 0.4424, 0.3577, 0.4189], ["H", "2i", 0.4431, 0.8174, 0.2585], ["H", "2i", 0.4704, 0.8662, 0.9992], ["H", "2i", 0.4886, 0.1022, 0.4543], ["O", "2i", 0.2472, 0.6638, 0.5813], ["O", "2i", 0.3594, 0.937, 0.7584], ["S", "2i", 0.2328, 0.7827, 0.7035]], "relaxed_in": "r²SCAN+rVV10", "before_relaxation": {"source": "a measured one from the Crystallography Open Database", "space_group": "P-1", "cell": {"a": 7.772, "b": 9.131, "c": 11.152, "alpha": 104.5, "beta": 106.54, "gamma": 96.84}, "sites": [["C", "2i", 0.0089, 0.035, 0.3492], ["C", "2i", 0.0109, 0.8199, 0.6603], ["C", "2i", 0.1321, 0.4042, 0.7002], ["C", "2i", 0.1404, 0.2952, 0.3691], ["C", "2i", 0.1824, 0.0052, 0.3891], ["C", "2i", 0.2072, 0.9216, 0.0063], ["C", "2i", 0.2094, 0.5443, 0.8197], ["C", "2i", 0.238, 0.4003, 0.9926], ["C", "2i", 0.2506, 0.6982, 0.8296], ["C", "2i", 0.2522, 0.5318, 0.9513], ["C", "2i", 0.2911, 0.4187, 0.1247], ["C", "2i", 0.3144, 0.2619, 0.4061], ["C", "2i", 0.3201, 0.68, 0.0412], ["C", "2i", 0.322, 0.8001, 0.9713], ["C", "2i", 0.3345, 0.1172, 0.4154], ["C", "2i", 0.3593, 0.5655, 0.2143], ["C", "2i", 0.3748, 0.6986, 0.1746], ["H", "2i", 0.0144, 0.413, 0.6479], ["H", "2i", 0.0818, 0.8708, 0.9835], ["H", "2i", 0.0937, 0.042, 0.6711], ["H", "2i", 0.1192, 0.3127, 0.7272], ["H", "2i", 0.1261, 0.3935, 0.3643], ["H", "2i", 0.1936, 0.3024, 0.9321], ["H", "2i", 0.1969, 0.9086, 0.3984], ["H", "2i", 0.2138, 0.3977, 0.6495], ["H", "2i", 0.2138, 0.9949, 0.9584], ["H", "2i", 0.2549, 0.9744, 0.0986], ["H", "2i", 0.2816, 0.3326, 0.1545], ["H", "2i", 0.3956, 0.5754, 0.3034], ["H", "2i", 0.4173, 0.3378, 0.4247], ["H", "2i", 0.4202, 0.7961, 0.2356], ["H", "2i", 0.449, 0.8527, 0.9918], ["H", "2i", 0.451, 0.095, 0.4394], ["O", "2i", 0.2446, 0.6627, 0.5905], ["O", "2i", 0.3632, 0.9229, 0.753], ["S", "2i", 0.2341, 0.7771, 0.7027]]}}, "values": {"formation_energy_eV_per_atom": -0.107, "energy_above_hull_meV_per_atom": 178, "cohesive_energy_eV_per_atom": 5.03, "band_gap_eV": 3.17, "gap_is_direct": false, "least_direct_gap_eV": 3.18, "density_g_per_cm3": 1.43, "volume_Å3_per_atom": 9.14, "magnetic_order": "none", "covalent_groups_of_non_metals_per_formula_unit": {"C17H16O2S": 1}, "dimensions_of_bonding": 0, "is_polar": false, "nearest_neighbours_Å": {"C–H": 1.08, "C–C": 1.36, "O–S": 1.45}, "neighbours": {"C1, C4, C5, C8, C11, C12, C15, C16 and C17": "1 H at 1.08 to 1.09 Å and 2 C at 1.39 to 1.40 Å (C–C–C 118 to 121°)", "C2 and C9": "2 C at 1.36 to 1.51 Å (112 to 121° apart) and 1 S at 1.73 to 1.77 Å", "C3 and C6": "3 H at 1.08 to 1.10 Å and 1 C at 1.48 to 1.53 Å", "C7, C10 and C13": "3 C at 1.36 to 1.50 Å", "C14": "1 H at 1.10 Å and 3 C (1 at 1.50, 1 at 1.51 and 1 at 1.53 Å)", "H1, H2, H3, H4, H5, H6, H7, H8, H9, H10, H11, H12, H13, H14, H15 and H16": "1 C at 1.08 to 1.10 Å", "O1 and O2": "1 S at 1.45 Å", "S": "2 O at 1.45 Å (118° apart) and 2 C at 1.73 and 1.77 Å"}, "lowest_mixture_of_other_formulas": [{"formula": "CH4", "space_group": "I-43m", "share_of_atoms": 0.417, "formation_energy_eV_per_atom": -0.258, "structure_is_from": "the Materials Project"}, {"formula": "C", "share_of_atoms": 0.389}, {"formula": "H2O", "space_group": "R-3", "share_of_atoms": 0.167, "formation_energy_eV_per_atom": -1.067, "structure_is_from": "the Materials Project"}, {"formula": "S", "share_of_atoms": 0.028}], "energy_above_that_mixture_meV_per_atom": 178}, "measured": ["The calculation began from the structure of COD 4022624 (Journal of Organic Chemistry, 2007, doi:10.1021/jo0618674)."], "notes_on_the_results": {"notes": ["DFT reaches this structure both by itself and after a learned potential has taken the relaxation's first steps. No distortion of lower symmetry was looked for, except any that an order of spins or orbitals brings, so the crystal may be unstable against one.", "Its volume ends 8% smaller than in the measured structure from which it began. The calculation leaves out thermal and zero-point expansion.", "The strongest bonds, judged by their lengths, form separate C₁₇H₁₆O₂S groups, and the shortest contact between those is H–H at 2.25 Å. Between atoms other than H it is C–O at 3.21 Å.", "No moments survive from a start with parallel spins.", "The band gap is indirect, from the zone-boundary point k = (0, 0, 0.5) to a point near k = (0.17, 0.38, 0.25). The least direct gap lies at a point near k = (0.17, 0.29, 0.25). Here k is in the reciprocal axes of the conventional cell."]}, "run_times": {"relaxation_and_ground_state": ["The learned potential PET-MAD, first guess at the structure, which DFT may not use (72 atoms): 42 s on 4 vCPUs (Intel Xeon).", "r²SCAN+rVV10 single point, 2 runs (72 atoms, 12 k-points, spin-polarised): 12 to 15 s each on 16 vCPUs (AMD EPYC).", "r²SCAN+rVV10 relaxation, 5 runs (72 atoms): from 9 s (12 k-points, 2 steps) to 44 s (12 k-points, 13 steps) on 16 vCPUs (AMD EPYC), summing to 1.9 min.", "r²SCAN+rVV10 single point with band energies, 2 runs (72 atoms, 18 k-points): 15 s (bands at 23 k-points) and 30 s (bands at 77 k-points) on 16 vCPUs (AMD EPYC).", "Together these used 53 vCPU-minutes."]}}